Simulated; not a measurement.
{"formula": "Al4VO7", "space_group": "Cmcm", "property": "electronic permittivity and Born charges", "method": {"name": "HSE06 perturbation theory, with the ions held, on the structure from r²SCAN+U (U = 1 eV on V), in its magnetic order", "program": "dft", "known_error": "In our tests of HSE06 on 15 magnetic insulators, beside four in which it gave no value or didn't finish, the electronic permittivity was typically 6% from the measured one, and no crystal's mean error was much over 10%, except in two compounds of Eu, whose values were 20 and 51% too high."}, "notes": ["The indices and the reflectance, at normal incidence, hold well below the gap and above the vibrations, and the polarisability is by Clausius and Mossotti's relation. A single permittivity is a mean over directions, and the single index and the reflectance follow from the mean electronic permittivity. The principal indices are listed lowest first, and the birefringence is their spread.", "Tensors have x along a and y in the plane of a and b, and a Born tensor is that of the atom at its site's listed position, with a row for each direction of the field. An element's sites are numbered in the structure's order.", "The structure's stability wasn't tested in HSE06.", "The remaining notes are on the crystal's structure and ground state.", "In our tests on oxides, the gap in r²SCAN with a U missed measured ones by 0.5 eV on average, and was about as often too wide as too narrow.", "r²SCAN+U can choose the wrong magnetic order, or give one to a crystal that really has none."], "caution": "The crystal's structure or ground state is in some doubt; see the notes after the results.", "values": {"electronic_permittivity": 2.89, "refractive_index": 1.7, "principal_refractive_indices": [1.678, 1.712, 1.713], "birefringence": 0.035, "reflectance_below_the_gap": 0.067, "electronic_polarisability_Å3_per_formula_unit": 12.7, "electronic_permittivity_tensor": [[2.93, 0, 0], [0, 2.81, 0], [0, 0, 2.93]], "born_charges_e": [{"site": "Al1", "mean": 2.72, "tensor": [[2.7, 0, 0], [0, 2.73, -0.11], [0, -0.03, 2.72]]}, {"site": "Al2", "mean": 2.66, "tensor": [[2.72, 0.09, 0], [-0.12, 2.61, 0], [0, 0, 2.63]]}, {"site": "V", "mean": 2.17, "tensor": [[2.21, 0, 0], [0, 1.71, 0], [0, 0, 2.6]]}, {"site": "O1", "mean": -1.83, "tensor": [[-1.96, 0, 0], [0, -2.12, 0], [0, 0, -1.42]]}, {"site": "O2", "mean": -1.87, "tensor": [[-2.09, -0.41, 0], [-0.34, -1.5, 0], [0, 0, -2.02]]}, {"site": "O3", "mean": -1.84, "tensor": [[-1.73, 0.19, -0.29], [0.3, -1.82, -0.19], [-0.24, -0.23, -1.96]]}]}, "structure": {"cell": {"a": 12.802, "b": 7.168, "c": 5.991}, "sites": [["Al", "8e", 0.1948, 0, 0], ["Al", "8g", 0.1126, 0.3424, 0.25], ["V", "4c", 0, 0.771, 0.25], ["O", "4c", 0, 0.4787, 0.25], ["O", "8g", 0.2294, 0.4812, 0.25], ["O", "16h", 0.1168, 0.199, 0.0134]], "relaxed_in": "r²SCAN+U (U = 1 eV on V)", "starting_structure": "a calculated one from the Alexandria database"}, "ground_state": {"method": "r²SCAN+U", "program": "dft", "energy_above_hull_meV_per_atom": 103, "magnetic_order": "antiferromagnetic"}, "notes_on_the_results": {"notes": ["The remaining notes are on the crystal's structure and ground state.", "The lowest calculated mixture of competing phases rests on the fitted energy of V, with which that metal's compounds are usually off by 0.1 eV for each of its atoms, and seldom by over 0.3. Alloys and other metal-rich compounds of V are left out in r²SCAN+U, and one of them might lower the mixture."]}, "run_times": {"this_property": ["HSE06 single point (24 atoms, 16 k-points, spin-polarised): 35 s on 16 vCPUs (AMD EPYC).", "HSE06 DFPT permittivity and Born charges with their ground state (24 atoms, 16 k-points, further k-points of its own for the field's response, spin-polarised): 2.4 min on 32 vCPUs (AMD EPYC).", "Together these used 87 vCPU-minutes."]}}